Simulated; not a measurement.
{"formula": "AuSn4", "space_group": "Ccce", "property": "dilute substitutional solute", "of": {"solute": "Ta"}, "method": {"name": "r²SCAN supercell, relaxed in a fixed cell and corrected for its strain", "program": "dft", "known_error": "In pure non-magnetic metals, plain r²SCAN missed 22 measured heats of solution by 0.13 eV on average and up to 0.5, 32 changes of volume by 0.6 Å³ and up to 3.8, with transition metals' the worst, and 18 bindings with a vacancy by 0.07 eV and up to 0.2, and all three heats at saturation were 0.3 to 0.7 eV too high; no compound was checked."}, "notes": ["One atom of Ta took the place of one of Au or Sn in a supercell of 60 atoms that repeats every 11.9 Å, and the atoms were relaxed in the fixed cell. Each of two unlike sites was calculated.", "The values leave out spin–orbit coupling.", "The remaining notes are on the crystal's structure and ground state.", "r²SCAN puts grey tin, the reference for Sn, about 0.1 eV per atom too far below white tin, the metal (against the real difference in Mehl et al., arXiv:2010.07168). So a metal's formation energy can be about 0.1 eV too high for each Sn atom, as our fit to measured intermetallics also finds, with a wide scatter. That changes its energy above the hull only where elemental Sn is a competing phase."], "values": {"replaces": "Au", "heat_of_solution_from_its_element_eV": 0.96, "chemical_potential_of_the_replaced_atom_for_that_heat_from_its_element_eV": -0.29, "heat_of_solution_at_saturation_eV": 1.07, "change_of_volume_Å3_per_solute_atom": -1.6}, "structure": {"origin_choice": 2, "cell": {"a": 6.577, "b": 11.853, "c": 6.538}, "sites": [["Au", "4a", 0, 0.25, 0.25], ["Sn", "16i", 0.1647, 0.1194, 0.5852]], "relaxed_in": "r²SCAN", "starting_structure": "a measured one from the Crystallography Open Database"}, "ground_state": {"method": "r²SCAN", "program": "dft", "energy_above_hull_meV_per_atom": 85, "magnetic_order": "none"}, "notes_on_the_results": {"notes": ["Its heat of solution on Au is 0.96 eV, counted from bcc Ta (space group Im-3m). By these energies the host lies above a mixture of other phases, and so can't grow in equilibrium. The conditions that those would set stand in for its growth, with a chemical potential, counted from the element at 0 K, of −0.29 eV for Au. The heat would be 1.32 eV on Sn. At saturation the heat on Au is 1.07 eV, with chemical potentials, counted from the elements at 0 K, of −0.11 eV for Ta and −0.29 eV for Au, in equilibrium with elemental Sn, solid Au₂Sn₃ from our own calculations and solid Ta₁₃Sn₃ from our own calculations. That heat depends on how stable solid Au₂Sn₃ and solid Ta₁₃Sn₃ really are, for which only a predicted structure was used. The higher the heat at saturation, the less dissolves. The host lies 85 meV per atom above its competing phases of other formulas, and is taken as level with them for the chemical potentials, which is a convention: setting them by the host and some of those phases could move a heat by many times that much.", "With the Ta on Au, relaxing moves the nearest atoms: 8 Sn by 0.04 Å inwards. The Ta stays on the site, and as nearest neighbours has 8 Sn at 2.86 Å. By the cell's stress and the host's bulk modulus, each atom of Ta would shrink the crystal by 1.6 Å³, or 6% of a mean atom's volume. The Ta has next to no moment.", "On Sn the Ta would change the volume by −7.2 Å³, ends 0.64 Å off the site, and has 2 Au at 2.81 to 2.85 Å and 7 Sn at 2.89 to 3.31 Å.", "No site between the atoms was calculated. Each cell was relaxed again after the Ta had been pushed 0.3 Å off its place, so that no symmetry could hold it. That gained no more than 0.02 eV. A lower form may still have been missed. Zero-point motion and the entropy of vibrations are left out.", "The remaining notes are on the crystal's structure and ground state.", "The crystal's relaxation began in space group Aea2 with 10 atoms in the primitive cell, and ended within 0.03 Å of the higher symmetry of space group Ccce."]}, "run_times": {"this_property": ["Choice of a supercell: 2 s on 16 vCPUs (Intel Xeon).", "r²SCAN single point, 7 runs: from 13 s (10 atoms, 750 k-points) to 6.6 min (60 atoms, 5×5×5 k-mesh) on 16 vCPUs (AMD EPYC), summing to 16 min.", "r²SCAN relaxation in a fixed cell, 6 runs (60 atoms, 16 k-points): from 77 s (4 steps) to 4.6 min (12 steps) on 16 vCPUs (AMD EPYC), summing to 16 min.", "Together these used 8.6 vCPU-hours.", "Its runs, timed or not, include those on the perfect crystal, but not any shared ones behind its elements' energies and its competing phases."]}}